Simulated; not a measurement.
{"material": "A free film of tetragonal (P4₂/nmc) HfO2 with (001) faces, 6 layers of cations thick, in a 1×2 cell, at its crystal's own lattice, bare", "series": ["A free film of tetragonal (P4₂/nmc) HfO2 with (001) faces, 6 layers of cations thick, at its crystal's own lattice, bare. What changes is the cell, in which a larger one allows more reconstructions.", "A free film of a compound in the phase tetragonal (P4₂/nmc) with (001) faces, 6 layers of cations thick, in a 1×2 cell, at its crystal's own lattice, bare. What changes is the compound."], "method": "Plane-wave PAW DFT in VASP 6.6.1, with static nuclei and a 600 eV cutoff, on a neutral periodic film of Hf24O48 with 14 Å of vacuum and a dipole correction. It was cut from the crystal's r²SCAN+rVV10 structure (indexed on a cell of 3.565, 3.565 and 5.157 Å at 90.0°, 90.0° and 90.0°), with a face of 5.042 × 10.084 Å at 90.0°. Energies are on a 2×1 k-mesh that is shifted off Γ. Levels are on a 2×1 one with Γ, which can miss a band's edge, and so are HSE06's energies, as differences from r²SCAN+rVV10's. One-shot HSE06 is HSE06's energy and levels on r²SCAN+rVV10's orbitals, without self-consistency. There is no vibrational energy, substrate or electrode. The learned potential PET-MAD, with an electrostatic term of ours, relaxed 489 arrangements of a face on 2 cuts of the crystal, with the inside held, and then 59 whole films. With its steps, r²SCAN+rVV10 relaxed 3 structures, and this is the lowest that keeps the phase. The others ended +0.01 and -0.66 eV from it. No larger cell was searched, and no other phase unless the film fell into it. Every atom was free, with no symmetry. The other functionals' values are single points on that structure and on its crystal's. By our own marks, a film keeps its phase if at most a twentieth of its middle layers' bonds break, as few are new, and as vectors they lie within 0.3 Å of the crystal's on average, and keep 40% of the differences between their lengths. A bond that moves by over 1.2 Å counts as broken.", "known_errors": ["r²SCAN+rVV10's bare surface energies, as means over Wulff shapes, against 17 measured on oxides, nearly all by calorimetry on powders: 28% off on average (our mark is 25%), and 7 are too large in size; the changes between them are 79% off (mark 50%), and 37 of 49 go the right way. This missed our marks. The measurements disagree too: monoclinic ZrO2 has 3.45 J/m² by its heat of solution (Radha et al., 2009), and 1.93 by that of adsorbing water (Drazin and Castro, 2015).", "r²SCAN+rVV10's shifts of the outer atoms, against 18 from diffraction on TiO2, Al2O3, MgO and ZnO: 64% off on average (our mark is 40%), and 12 are too large in size; 16 of 18 have the right sign. This missed our marks.", "The crystals' ionisation energies in HSE06, one-shot or self-consistent, against 9 from photoemission on oxides and GaN: 7% off on average (our mark is 10%), and 3 are too large in size; the changes between them are 71% off (mark 50%), and 24 of 27 go the right way. This missed our marks.", "A search with twice the effort, from another seed, found a lower form, by over 0.02 J/m², in 0 of 40 bare films that keep their phase. The largest gain was 0.00 J/m², or 0% of their mean surface energy.", "The records give the forms so found, but a film with no such start may have missed as much.", "In PBEsol, Quantum ESPRESSO's energies for each area differ from VASP's by 1.1% on average, in 82 of our bare films.", "On average over the 348 of our bare HfO2 films that had both, one-shot HSE06 differs from self-consistent HSE06 by 0.3% in the energy for each area, +0.05 eV (+0.6%) in the ionisation energy and +0.13 eV (+2.5%) in the gap.", "Another code, our DFT code, with its own PAW files, puts the polar, antipolar and tetragonal crystals' r²SCAN+rVV10 energies over the monoclinic's within 2.1 meV per cation of VASP's, and within 3.5%."], "doubts": ["Some of these results are doubtful; see the notes after them."], "thickness_at_the_crystal's_density_nm": 1.55, "r²SCAN+rVV10_phase": "Of the 96 bonds that its middle has as cut, it has broken 0, and it has made 0 new. As vectors they lie 0.05 Å from the crystal's, and have 119% of the differences between their lengths. The coordination there is 6.3. So it keeps its phase. It is only metastable, as another film that was found lies 0.66 eV a cell (27 meV per cation) lower in r²SCAN+rVV10, at the same lattice. Of the 96 bonds that that one's middle has as cut, it has broken 12, and it has made 0 new. As vectors they lie 0.47 Å from the crystal's, and have 131% of the differences between their lengths. The coordination there is 6.6. So it has left its phase, as it was cut. Of the compound's crystals that we calculated, each turned and strained to fit, the nearest to its middle is polar orthorhombic (Pca2₁), with the atoms a root-mean-square 0.09 Å off, and the next is rhombohedral (R3), at 0.28 Å.", "energies": {"about": "The film's energy over that of its crystal, for the area of its two faces, so it's their mean.", "surface_energy_J_per_m2": {"r²SCAN+rVV10": 1.774, "r²SCAN": 1.486, "PBEsol": 1.445, "LDA": 1.751, "one-shot HSE06": 1.337, "HSE06": 1.333, "spread_as_percent_of_the_main_value": 25}, "the_compound's_usual_phase": "monoclinic (P2₁/c)", "the_film's_energy_over_that_phase's_crystal_meV_per_cation": {"r²SCAN+rVV10": 596.8, "r²SCAN": 540.5, "PBEsol": 516.9, "LDA": 577.5, "one-shot HSE06": 509.1, "HSE06": 507.4}, "its_own_crystal's_part_of_that_meV_per_cation": {"r²SCAN+rVV10": 127.8, "r²SCAN": 147.5, "PBEsol": 134.8, "LDA": 114.6, "one-shot HSE06": 155.5, "HSE06": 154.7}}, "r²SCAN+rVV10_stress": {"about": "The film's stress beyond its crystal's, as the mean of its two faces. It's positive where a face would shrink, and x is along the cell's first axis.", "surface_stress_N_per_m": {"xx": 2.3, "yy": 2.3, "xy": -6.35}}, "levels_eV": {"the_top's_vacuum_over_the_bottom's": {"r²SCAN+rVV10": 0.0, "r²SCAN": 0.0, "PBEsol": 0.0, "LDA": 0.0, "HSE06": 0.0}, "about_the_edges": "Against the vacuum beside each face. The film's own edges are its last filled and first empty levels, wherever in the film they lie. The crystal's edges are those of the bulk, placed by the mean potential at the middle layers' cations, so they leave out surface states and confinement.", "the_film's_own_edges": {"r²SCAN+rVV10": {"top": {"ionisation_energy": 7.68, "electron_affinity": 3.48}, "bottom": {"ionisation_energy": 7.68, "electron_affinity": 3.48}, "gap": 4.21}, "one-shot HSE06": {"top": {"ionisation_energy": 8.46, "electron_affinity": 2.99}, "bottom": {"ionisation_energy": 8.46, "electron_affinity": 2.99}, "gap": 5.48}, "HSE06": {"top": {"ionisation_energy": 8.42, "electron_affinity": 3.06}, "bottom": {"ionisation_energy": 8.42, "electron_affinity": 3.06}, "gap": 5.36}}, "the_crystal's_edges": {"r²SCAN+rVV10": {"top": {"ionisation_energy": 8.32, "electron_affinity": 3.15}, "bottom": {"ionisation_energy": 8.32, "electron_affinity": 3.15}, "gap": 5.17}, "one-shot HSE06": {"top": {"ionisation_energy": 9.04, "electron_affinity": 2.68}, "bottom": {"ionisation_energy": 9.03, "electron_affinity": 2.68}, "gap": 6.35}, "HSE06": {"top": {"ionisation_energy": 9.05, "electron_affinity": 2.8}, "bottom": {"ionisation_energy": 9.05, "electron_affinity": 2.8}, "gap": 6.25}}}, "r²SCAN+rVV10_structure": {"about": "Coordinations are Hoppe's effective ones, with their weighted bond lengths. An anion's charge is Bader's, with its hydrogens'. A face's anions are those down to 1.2 Å under its outer layer of cations.", "space_group_within_0.05_A": "Pmn2_1", "its_cut_leaves_two_like_faces": true, "the_crystal": {"coordination": 6.8, "bond_A": 2.143, "bader_charge_e": 2.67, "anions": ["16 O on 4 cations at 2.21 Å, -1.34 e"]}, "layers_of_cations_from_the_top": {"coordination": [4.6, 5.8, 6.3, 6.3, 5.8, 4.6], "bond_A": [2.042, 2.104, 2.124, 2.124, 2.104, 2.042], "bader_charge_e": [2.59, 2.65, 2.66, 2.66, 2.65, 2.59]}, "spacings_between_them_A": [2.625, 2.603, 2.596, 2.603, 2.625], "their_changes_from_the_crystal's_percent": [1.8, 1.0, 0.7, 1.0, 1.8], "each_face's_anions_and_any_foreign_ones_inside": {"top": ["4 O on 2 cations at 2.02 Å, -1.26 e", "4 O on 4 cations at 2.24 Å, -1.33 e"], "bottom": ["4 O on 2 cations at 2.02 Å, -1.26 e", "4 O on 4 cations at 2.24 Å, -1.33 e"]}, "cell_A": [[5.042, 0.0, 0.0], [0.0, 10.084, 0.0], [0.0, 0.0, 28.9]], "fractional_positions": {"O": "0.7456 0.1271 0.7584; 0.2456 0.8771 0.7584; 0.7456 0.6271 0.7584; 0.2456 0.3771 0.7584; 0.7456 0.8771 0.6935; 0.2456 0.1271 0.6935; 0.2456 0.6271 0.6935; 0.7456 0.3771 0.6935; 0.7479 0.1260 0.6685; 0.2479 0.8760 0.6685; 0.7479 0.6260 0.6685; 0.2479 0.3760 0.6685; 0.2540 0.1224 0.6006; 0.7540 0.8724 0.6006; 0.7540 0.3725 0.6006; 0.2540 0.6224 0.6006; 0.7545 0.1222 0.5796; 0.2545 0.8722 0.5796; 0.7545 0.6222 0.5796; 0.2545 0.3722 0.5796; 0.2554 0.1222 0.5100; 0.2554 0.6222 0.5100; 0.7554 0.8722 0.5100; 0.7554 0.3722 0.5100; 0.7554 0.1222 0.4900; 0.2554 0.8722 0.4900; 0.2554 0.3722 0.4900; 0.7554 0.6222 0.4900; 0.2550 0.1225 0.4204; 0.2550 0.6225 0.4204; 0.7550 0.8725 0.4204; 0.7550 0.3725 0.4204; 0.2546 0.8728 0.3994; 0.7546 0.6228 0.3994; 0.7546 0.1228 0.3994; 0.2546 0.3728 0.3994; 0.2486 0.6259 0.3315; 0.2486 0.1259 0.3315; 0.7486 0.8759 0.3315; 0.7486 0.3759 0.3315; 0.2462 0.8771 0.3065; 0.7462 0.1271 0.3065; 0.7463 0.6271 0.3065; 0.2462 0.3771 0.3065; 0.2460 0.1272 0.2416; 0.2460 0.6272 0.2416; 0.7460 0.8772 0.2416; 0.7460 0.3772 0.2416", "Hf": "0.9954 0.0022 0.7258; 0.9954 0.5022 0.7258; 0.4954 0.2522 0.7258; 0.4954 0.7522 0.7258; 0.0052 0.2474 0.6350; 0.0052 0.7474 0.6350; 0.5052 0.9974 0.6350; 0.5052 0.4974 0.6350; 0.0049 0.9974 0.5449; 0.0049 0.4974 0.5449; 0.5049 0.7474 0.5449; 0.5049 0.2474 0.5449; 0.5048 0.9975 0.4551; 0.5048 0.4975 0.4551; 0.0048 0.2475 0.4551; 0.0048 0.7475 0.4551; 0.0053 0.9975 0.3650; 0.5053 0.7475 0.3650; 0.5053 0.2475 0.3650; 0.0053 0.4975 0.3650; 0.4958 0.0023 0.2742; 0.9958 0.2523 0.2742; 0.4958 0.5023 0.2742; 0.9958 0.7523 0.2742"}}, "notes_on_the_results": {"doubts": ["Any faces with which it leaves its phase are passed over, so its faces needn't be those that it has at other thicknesses.", "It isn't the lowest form, as in the face's smallest cell a film that we count as having left this phase lies 0.19 J/m² lower in r²SCAN+rVV10.", "No barrier towards the lower film was calculated, so this one may only rest on a shoulder on the way there."]}, "run_times": ["a crystal's r²SCAN+rVV10 relaxation in VASP, with steps from PET-MAD, 6 runs (12 atoms): 264 to 519 s each on 8 vCPUs (AMD EPYC).", "a search of the faces with the learned potential PET-MAD, 5 runs (36 to 72 atoms): 180 to 724 s each on 16 vCPUs (AMD EPYC, Intel Xeon).", "a film's r²SCAN+rVV10 relaxation in VASP, with steps from PET-MAD, 6 runs (36 to 72 atoms): 485 to 2,265 s each on 16 vCPUs (AMD EPYC, Intel Xeon).", "relaxations with the learned potential PET-MAD, 3 runs (36 to 72 atoms): 40 to 104 s each on 8 vCPUs (AMD EPYC, Intel Xeon).", "a film's single points in VASP, in r²SCAN+rVV10, r²SCAN, PBEsol and the LDA, with Bader's charges by critic2 (72 atoms): 1,868 s on 16 vCPUs (AMD EPYC).", "a film's one-shot HSE06 single point in VASP, after one in r²SCAN+rVV10 (72 atoms): 737 s on 16 vCPUs (AMD EPYC).", "a film's HSE06 single point in VASP, after one in r²SCAN+rVV10 (72 atoms): 4,268 s on 32 vCPUs (AMD EPYC).", "a crystal's single points in VASP, in r²SCAN+rVV10, r²SCAN, PBEsol and the LDA, with Bader's charges by critic2, 2 runs (12 to 24 atoms): 288 to 328 s each on 8 vCPUs (AMD EPYC).", "a crystal's one-shot HSE06 single point in VASP, after one in r²SCAN+rVV10, 3 runs (12 to 24 atoms): 135 to 211 s each on 8 vCPUs (AMD EPYC).", "a crystal's HSE06 single point in VASP, after one in r²SCAN+rVV10, 3 runs (12 to 24 atoms): 577 to 947 s each on 32 vCPUs (AMD EPYC, Intel Xeon).", "a crystal's r²SCAN+rVV10 relaxation in VASP, with steps from PET-MAD, 3 runs (12 to 24 atoms): 415 to 482 s each on 16 vCPUs (AMD EPYC).", "a crystal's single points in VASP, in r²SCAN+rVV10, r²SCAN, PBEsol and the LDA, with Bader's charges by critic2 (12 atoms): 176 s on 16 vCPUs (AMD EPYC)."]}